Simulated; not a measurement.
{"formula": "In3GaSb4", "space_group": "P-43m", "property": "surface energy and band edges", "of": {"face": "(2 1 0)", "terminations": ["Sb, with 2 In at 0.64 Å beneath it as cut", "Sb, with InGa at 0.69 Å beneath it as cut"]}, "method": {"name": "r²SCAN+rVV10 on a slab, with HSE06 for the band edges that are marked so", "program": "dft", "known_error": "In our tests on ten faces, ionisation energies were on average 0.4 eV off in HSE06 and 0.8 in r²SCAN, and up to 1.1 and 1.7 too low (MgO), and seven faces' affinities 0.3 and 0.4 eV off on average, and up to 0.9 and 1.2; the surface energy is untested."}, "notes": ["The cut parts a slightly buckled plane of atoms, and a face that ends in the whole plane can have very different values.", "The cut breaks 7.6 In–Sb (2.81 Å) and 1.1 Ga–Sb (2.68 Å) bonds per nm², for the two new faces together.", "The slab's two sides differ, so its energy and stress are their means, and any pair of numbers is in the order of the terminations.", "The slab is bare and stoichiometric. A learned potential (PET-OMat) chose its cut and starting positions, from which r²SCAN+rVV10 relaxed it, with its middle held. A reconstruction may have been missed.", "The remaining notes are on the crystal's structure and ground state.", "With spin–orbit coupling a gap in r²SCAN+rVV10 is usually too narrow, so it needn't be nearer the real one than the gap without."], "caution": "Some of these results are doubtful; see the notes after them.", "values": {"mean_surface_energy_J_per_m2": 0.69, "ionisation_energy_eV": [4.34, 4.56], "electron_affinity_eV": [4.22, 4.45], "ionisation_energy_hse06_eV": [4.42, 4.67], "electron_affinity_hse06_eV": [4.02, 4.27], "mean_tensile_surface_stress_averaged_over_directions_N_per_m": 1.1, "outer_atoms_move_out_from_slab_middle_A": [{"Sb": -0.24}, {"Sb": -0.23}]}, "structure": {"cell": {"a": 6.418}, "sites": [["In", "3c", 0, 0.5, 0.5], ["Ga", "1a", 0, 0, 0], ["Sb", "4e", 0.2409, 0.2409, 0.2409]], "relaxed_in": "r²SCAN+rVV10", "starting_structure": "an ordered model of a disordered alloy, made by putting other elements into a structure from the Materials Project or the Crystallography Open Database and relaxing it with the learned potential PET-OMat", "slab": {"atoms": 48, "thickness_A": 17.2, "surface_cell": {"a": 6.42, "b": 14.35, "gamma": 90.0}}}, "ground_state": {"method": "r²SCAN+rVV10", "program": "dft", "energy_above_hull_meV_per_atom": 12, "magnetic_order": "none"}, "notes_on_the_results": {"notes": ["Relaxing forms new Sb–Sb bonds of 2.95 Å.", "It moves In atoms by up to 1.7 Å, so the values are of a face that has rearranged, and may no longer end as it was cut.", "The values leave out spin–orbit coupling, which takes the crystal's gap from 0.11 to 0.00 eV, and can move both band edges. If it inverts the bands, the real face may have states that cross the gap.", "Another cut of this face gives 0.74 J/m², as the mean of its two sides.", "Another cut of this face gives 0.77 J/m².", "The remaining notes are on the crystal's structure and ground state.", "Another structure of this formula, one from Alexandria in space group I-42m, lies 7 meV per atom below the crystal.", "In r²SCAN+rVV10, a gap as narrow as this crystal's is often half the real one, or less."]}, "run_times": {"this_property": ["The learned potential PET-OMat, first guess at the structure, which DFT may not use (8 atoms): 9 s on 4 vCPUs (Intel Xeon).", "The learned potential PET-OMat, screening and relaxations of candidate slabs, 3 runs (at most 128 atoms): from 61 s (1 face) to 3.0 min (9 faces) on 16 vCPUs, summing to 5.1 min.", "r²SCAN+rVV10 single point, 18 runs: from 18 s (24 atoms, 25 k-points, cell with vacuum) to 8.3 min (96 atoms, 20 k-points, cell with vacuum) on 16 vCPUs, summing to 38 min.", "r²SCAN+rVV10 single point, 8 runs: from 13 s (8 atoms, 150 k-points) to 2.4 min (8 atoms, 828 k-points) on 4 vCPUs, summing to 5.2 min.", "r²SCAN+rVV10 relaxation in a fixed cell, 11 runs (cell with vacuum): from 14 s (16 atoms, 16 k-points, 4 steps) to 8.0 min (96 atoms, 9 k-points, 7 steps) on 16 vCPUs (AMD EPYC), summing to 26 min.", "r²SCAN+rVV10 single point with band energies, 5 runs (cell with vacuum): from 25 s (24 atoms, 25 k-points, bands at 11 k-points) to 12 min (96 atoms, 20 k-points, bands at 14 k-points) on 16 vCPUs (AMD EPYC), summing to 22 min.", "r²SCAN+rVV10 single point with band energies, 2 runs (8 atoms, bands at 1 k-point): 8 s (54 k-points) and 9 s (5×5×5 k-mesh) on 4 vCPUs (AMD EPYC).", "HSE06 single point with band energies, 2 runs (8 atoms, 54 k-points): 28 s (bands at 1 k-point) and 35 s (bands at 2 k-points) on 16 vCPUs (AMD EPYC).", "HSE06 single point, 3 runs (cell with vacuum): from 2.1 min (16 atoms, 9 k-points) to 33 min (32 atoms, 6 k-points) on 16 vCPUs (AMD EPYC), summing to 40 min.", "HSE06 single point, 2 runs (64 atoms, 4 k-points, cell with vacuum): 83 min to 3.3 h each on 32 vCPUs.", "Together these used 186 vCPU-hours.", "These runs were for 5 cuts of its faces together."]}}